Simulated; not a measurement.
{"formula": "ScOs3B4", "space_group": "Cmcm", "property": "optical response and colour of a metal", "method": {"name": "r²SCAN", "program": "dft", "known_error": "In our tests on 21 metals, its reflectance near 633 nm missed the measured one by 4 percentage points in the median, but by 19 to 28 in copper, TiN and AuAl₂, and in an earlier test by 38 in VN."}, "notes": ["The spectrum is that of independent particles, without local fields or spin–orbit coupling. The free electrons' damping isn't calculated, but taken as 0.1 eV. The transitions between bands are smeared by 0.1 eV, and their lifetimes, which would smooth peaks and dips, are left out.", "A reflectance is a flat surface's at normal incidence, and the colour is that of its mirror reflection in daylight. They and ε are means over polarisations. The film is free-standing and has that mean ε, and the sunlight is AM1.5G. The sphere is far smaller than the wavelength, and a value for a range is a mean over photon energy.", "The lowest plasmon is taken as the first energy at which ε₁ rises through zero with an ε₂ under 2, or under 5 if that zero is sharp."], "structure": {"cell": {"a": 2.947, "b": 11.804, "c": 9.816}, "sites": [["Sc", "4a", 0, 0, 0], ["Os", "4c", 0, 0.4887, 0.25], ["Os", "8f", 0, 0.2986, 0.6083], ["B", "4c", 0, 0.1288, 0.25], ["B", "4c", 0, 0.8503, 0.25], ["B", "8f", 0, 0.3433, 0.1084]], "relaxed_in": "r²SCAN", "starting_structure": "a measured one from the Crystallography Open Database"}, "values": {"unscreened_plasma_energy_of_free_electrons_eV": 2.72, "least_unscreened_plasma_energy_over_polarisations_eV": 0.71, "polarisation_of_plasmon_and_onset": "along a", "lowest_plasmon_eV": null, "interband_onset_eV": null, "reflectance_percent": {"450 nm": 46, "550 nm": 49, "633 nm": 47, "650 nm": 46}, "permittivity_at_633_nm": {"ε1": 21, "ε2": 14}, "interband_ε2": {"0.5 eV": 1.7, "0.75 eV": 3.2, "1 eV": 4.8, "1.25 eV": 9.8, "1.5 eV": 11, "2 eV": 15, "3 eV": 17, "5 eV": 15}, "colour_CIELAB": {"L*": 75, "a*": -2, "b*": 1, "C*": 2}, "sunlight_absorbed_by_an_opaque_piece_percent": 54, "daylight_through_a_10_nm_film_percent": 21, "width_of_hyperbolic_range_eV": 0.36, "absorption_of_a_small_sphere_in_water_um2_per_um3": {"400 to 700 nm": 6.6, "700 to 1350 nm": 2.1}, "mean_interband_ε2_from_800_to_2500_nm": 6.2}, "ground_state": {"method": "r²SCAN", "program": "dft", "energy_above_hull_meV_per_atom": 27, "magnetic_order": "none"}, "notes_on_the_results": {"notes": ["The free electrons' plasma energy is 2.72 eV (3.4 along a, 0.7 along b and 3.2 along c). The plasmon is given for light polarised along a, where the crystal conducts best. That polarisation's ε₁ first rises through zero at 0.76 eV, but with an ε₂ of 4.4 that is too damped to count as a plasmon. With such a loss a zero counts only if its width is under a fifth of its energy, and this one's width is 0.17 eV, which depends on the assumed damping. That polarisation has no plasmon up to 24 eV.", "Up to 8 eV, the mean ε₂ of the transitions between bands has local peaks of 19 at 2.4 eV and 20 at 3.5 eV. For light polarised along a, the ε₂ of the transitions between bands is already over 1 at 0.3 eV, the lowest energy that is looked at, so no onset is given.", "At 633 nm, by axis, ε is 18 + 6.4i along a, 29 + 17i along b and 16 + 20i along c. Depending on the polarisation, it reflects 40% along a, 51% along b and 49% along c, a contrast of 11 points.", "Between 0.5 and 5 eV, a small sphere of it in water absorbs with its most prominent peak at 0.71 eV, where its cross-section for each volume is 5.8 μm² per μm³ and ε is −2.8 + 5.0i for the polarisation that absorbs most. By 5 eV that cross-section has risen further, to 32. The sphere's plasmon needs ε₁ near −3.5 and a small ε₂.", "From 0.3 eV, the lowest energy that is looked at, to 0.66 eV the crystal is hyperbolic: ε₁ is negative for one polarisation and positive for another, and in both larger in size than ε₂. The loss matters least at 0.38 eV, where ε is −53 + 21i along a, 22 + 1.3i along b and −40 + 20i along c. Its upper end is set by the negative ε₁, and just beyond it ε is −5.5 + 5.7i along a."]}, "run_times": {"this_property": ["r²SCAN single point with independent-particle optics (16 atoms, 432 k-points, 97 empty bands): 10 min on 16 vCPUs (AMD EPYC)."]}}